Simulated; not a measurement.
{"series": "F beside N on the O site of amorphous In₂O₃ in a stack of amorphous HfO₂ on amorphous In₂O₃, by its depth at interface 1, amorphous In₂O₃ under amorphous HfO₂", "what_changes": "its depth, and with it the local bonds and strain, which differ from site to site", "about": "These values are gathered from the members' own records, and the series may have further members that aren't given here. A pair of members is compared in the methods that have both. The methods disagree on it if two put it in opposite orders, each by more than any stated margin, and it's otherwise too close to tell if one is within that margin. Signs are counted likewise. A percentage is null where the mean size is within the margin. Agreement between methods doesn't show that they're right.", "quantities": [{"quantity": "the binding energy against the free atoms or radicals, in eV, with the Fermi level at mid-gap in amorphous In₂O₃", "methods_and_checks": ["Plane-wave PAW DFT, with waves that fade out about a cutoff of 510 eV and end at 561, the one k-point (¼, ¼, ¼) and 0.01 eV of Gaussian smearing. The meta-GGA r²SCAN and the screened hybrid HSE06 each relaxed all the atoms, at a fixed lattice. The learned potential PET-MAD proposed the forms. Each defect is in its lowest held charge, and a group such as OH is whole unless a note says otherwise. A layer's band edges are calculated apart, in the same functional on a k-mesh, and lined up by the potential at its inner atoms. They are the bulk material's, and lack a thin layer's confinement, though a monolayer's are those of the lone sheet. A crystal's have r²SCAN's shift from spin–orbit coupling, which nothing else has, and a glass's lie in the tails of its bands. Against 10 measured activation energies of H₂'s reaction with dangling bonds and of the H's loss, with zero-point terms, HSE06 was 0.35 eV off on average (16% of their size). That missed our marks, but beat predicting no change between like cases. The others' mean misses were: HISS 0.36 eV (17%), r²SCAN 0.39 eV (18%). At the Si and Ge of a channel, its barriers counted from H₂ in the gas were on average 0.33 eV too low (21%), and its energies to free an H atom 0.48 eV too high (18%). Some of the measured barriers count from H₂ dissolved in the oxide, which could move that first error by 0.1 eV (6%) either way. Those are all in Si, SiGe, SiC or SiO₂, and no other material's, passivant's or step's energy was checked. r²SCAN's anharmonic X–H stretches were on average 2.6% from 12 measured ones, some of them on free surfaces. That failed our check, as it did no better between like cases than predicting no change. Against 10 measured levels of dangling bonds at Si and SiC under SiO₂, HSE06 was 0.58 eV off on average (28% of the gap). That failed our check, as it did no better between like cases than predicting no change. On Si its +1/0 levels were on average 0.31 eV too low (28%), and its 0/−1 levels 0.13 eV too high (12%). Against 46 measured levels of main-group defects in bulk crystals, placed in the middle of such stacks' channels, HSE06 gave a value for 43, and was 0.13 eV off on average (7% of the gap). That missed our marks, but beat predicting no change between like cases. Against 24 measured levels of transition metals placed likewise, HSE06 was 0.18 eV off on average (13% of the gap). That passed our check. Against 9 measured levels in insulators, which are less surely assigned, HSE06 gave a value for 7, and was 0.54 eV off on average (8% of the insulator's calculated gap), mostly too low. That missed our marks, but beat predicting no change between like cases. Against 36 measured valence offsets at insulators, HSE06 was 0.73 eV off on average (36% of their size), mostly too low. That missed our marks, but beat predicting no change between like cases. HSE06's isotropic hyperfine couplings were a median of 22% from 9 measured ones. That missed our marks, but beat predicting no change between like cases."], "members": [{"member": "at a depth of 0.6 Å (O237, which was bonded to two In and one Hf)", "note": "At mid-gap HSE06 has the charge +5 when bare, and +4 with the passivant. This site's other passivants may count from the higher form, so their energies needn't compare with these. Bare: In HSE06 these atoms have left their sites in the clean stack, by up to 3.3 Å: in charge +5 and +4, N251, In13, O61, O96, O107, O111, O120, O197, O220 and O239; in charge +3, In13, O61, O96, O107, O111, O120, O220 and O239; in charge +2, O61, O96, O107, O111, O220 and O239; in charge +1, O107. The energies and levels of such a charge include that rearrangement. Bare: In charge +2 and +1 the atoms ended in different forms in HSE06 and r²SCAN, so part of their difference is one of structure. Bare: In HSE06's charge +5, +4, +3 and +2 the stack has rebonded well beyond the defect, and an atom over 5 Å away has moved by over 1 Å. Its energy and levels include that rearrangement. Bare: In HSE06 the far atoms' potential fits the model of charge +5 poorly, so its correction is less sure. With the passivant: In HSE06's charge +4 and +3 the form given has rebonded, so that the defect left the site at which it was made, or spread into the glass. A level to a charge that stayed includes that rearrangement, which needn't be undone when the carrier returns. With the passivant: In HSE06 these atoms have left their sites in the clean stack, by up to 3.0 Å: in charge +2, N251; in charge +1 and 0, N251 and O220. The energies and levels of such a charge include that rearrangement. With the passivant: In charge −1 the atoms ended in different forms in HSE06 and r²SCAN, so part of their difference is one of structure. With the passivant: In HSE06 the far atoms' potential fits the model of charge +4 and +3 poorly, so its correction is less sure. "}, {"member": "at a depth of 2.3 Å (O130, which was bonded to four In)", "note": "At mid-gap HSE06 has the charge +5 when bare, and +4 with the passivant. Bare: In HSE06 these atoms have left their sites in the clean stack, by up to 3.5 Å: in charge +7 and +6, N251, O61, O96 and O111; in charge +5 and +4, N251 and In29; in charge +3, +2 and +1, N251; in charge −1, O220. The energies and levels of such a charge include that rearrangement. Bare: In charge +4 and +3 the atoms ended in different forms in HSE06 and r²SCAN, so part of their difference is one of structure. Bare: In HSE06's charge +7 and +6 the stack has rebonded well beyond the defect, and an atom over 5 Å away has moved by over 1 Å. Its energy and levels include that rearrangement. Bare: In HSE06 the far atoms' potential fits the model of charge +7 poorly, so its correction is less sure. With the passivant: In HSE06 these atoms have left their sites in the clean stack, by up to 3.5 Å: in charge +6 and +5, N251, In44, O96 and O111; in charge +4, +3 and +2, N251, In5, O96 and O111; in charge +1, N251 and O220; in charge 0, N251; in charge −1 and −2, In5, In44 and O220. The energies and levels of such a charge include that rearrangement. With the passivant: In charge +6, +2 and +1 the atoms ended in different forms in HSE06 and r²SCAN, so part of their difference is one of structure. With the passivant: In HSE06's charge +5 and 0 the stack has rebonded well beyond the defect, and an atom over 5 Å away has moved by over 1 Å. Its energy and levels include that rearrangement. With the passivant: In HSE06 the far atoms' potential fits the model of charge +6 poorly, so its correction is less sure."}, {"member": "at a depth of 5.5 Å (O86, which was bonded to four In)", "note": "At mid-gap HSE06 has the charge +7 when bare, and +6 with the passivant. Bare: In r²SCAN charge +2 lies 1.15 eV lower, by its relaxation alone, once the defect has moved to a site nearby, which isn't counted here. Bare: In r²SCAN charge +1 lies 0.36 eV lower, by its relaxation alone, once the defect has moved to a site nearby, which isn't counted here. Bare: In HSE06 these atoms have left their sites in the clean stack, by up to 3.1 Å: in charge +7 and +6, N251, In5, In28, In44, O61, O69, O83, O90, O128 and O217; in charge +5 and +4, N251, In5, In28, In44, O54, O61, O121 and O128. The energies and levels of such a charge include that rearrangement. Bare: In HSE06's charge +7, +6, +5 and +4 the stack has rebonded well beyond the defect, and an atom over 5 Å away has moved by over 1 Å. Its energy and levels include that rearrangement. Bare: In HSE06 the far atoms' potential fits the model of charge +7, +6, +5 and +4 poorly, so its correction is less sure. With the passivant: In HSE06 these atoms have left their sites in the clean stack, by up to 3.7 Å: in charge +6, N251, In5, In28, In44, In50, O61, O83, O90, O128, O217 and O240; in charge +5, N251, In5, In28, In44, In50, O61, O90, O128 and O217; in charge +4, N251, In5, In28, In44, In50, O54, O61 and O128; in charge +3, N251, In5, In28, In44, O54, O61, O85, O121, O128 and O240. The energies and levels of such a charge include that rearrangement. With the passivant: In charge +4 the atoms ended in different forms in HSE06 and r²SCAN, so part of their difference is one of structure. With the passivant: In HSE06's charge +6, +5, +4 and +3 the stack has rebonded well beyond the defect, and an atom over 5 Å away has moved by over 1 Å. Its energy and levels include that rearrangement. With the passivant: In HSE06 the far atoms' potential fits the model of charge +6, +5 and +4 poorly, so its correction is less sure.", "r²SCAN": 3.7}]}, {"quantity": "the energy that passivation takes up, in eV, with atoms exchanged with their elements and the Fermi level at mid-gap in amorphous In₂O₃", "methods_and_checks": ["Plane-wave PAW DFT, with waves that fade out about a cutoff of 510 eV and end at 561, the one k-point (¼, ¼, ¼) and 0.01 eV of Gaussian smearing. The meta-GGA r²SCAN and the screened hybrid HSE06 each relaxed all the atoms, at a fixed lattice. The learned potential PET-MAD proposed the forms. Each defect is in its lowest held charge, and a group such as OH is whole unless a note says otherwise. A layer's band edges are calculated apart, in the same functional on a k-mesh, and lined up by the potential at its inner atoms. They are the bulk material's, and lack a thin layer's confinement, though a monolayer's are those of the lone sheet. A crystal's have r²SCAN's shift from spin–orbit coupling, which nothing else has, and a glass's lie in the tails of its bands. Against 10 measured activation energies of H₂'s reaction with dangling bonds and of the H's loss, with zero-point terms, HSE06 was 0.35 eV off on average (16% of their size). That missed our marks, but beat predicting no change between like cases. The others' mean misses were: HISS 0.36 eV (17%), r²SCAN 0.39 eV (18%). At the Si and Ge of a channel, its barriers counted from H₂ in the gas were on average 0.33 eV too low (21%), and its energies to free an H atom 0.48 eV too high (18%). Some of the measured barriers count from H₂ dissolved in the oxide, which could move that first error by 0.1 eV (6%) either way. Those are all in Si, SiGe, SiC or SiO₂, and no other material's, passivant's or step's energy was checked. r²SCAN's anharmonic X–H stretches were on average 2.6% from 12 measured ones, some of them on free surfaces. That failed our check, as it did no better between like cases than predicting no change. Against 10 measured levels of dangling bonds at Si and SiC under SiO₂, HSE06 was 0.58 eV off on average (28% of the gap). That failed our check, as it did no better between like cases than predicting no change. On Si its +1/0 levels were on average 0.31 eV too low (28%), and its 0/−1 levels 0.13 eV too high (12%). Against 46 measured levels of main-group defects in bulk crystals, placed in the middle of such stacks' channels, HSE06 gave a value for 43, and was 0.13 eV off on average (7% of the gap). That missed our marks, but beat predicting no change between like cases. Against 24 measured levels of transition metals placed likewise, HSE06 was 0.18 eV off on average (13% of the gap). That passed our check. Against 9 measured levels in insulators, which are less surely assigned, HSE06 gave a value for 7, and was 0.54 eV off on average (8% of the insulator's calculated gap), mostly too low. That missed our marks, but beat predicting no change between like cases. Against 36 measured valence offsets at insulators, HSE06 was 0.73 eV off on average (36% of their size), mostly too low. That missed our marks, but beat predicting no change between like cases. HSE06's isotropic hyperfine couplings were a median of 22% from 9 measured ones. That missed our marks, but beat predicting no change between like cases."], "members": [{"member": "at a depth of 0.6 Å (O237, which was bonded to two In and one Hf)", "note": "At mid-gap HSE06 has the charge +5 when bare, and +4 with the passivant. This site's other passivants may count from the higher form, so their energies needn't compare with these. Bare: In HSE06 these atoms have left their sites in the clean stack, by up to 3.3 Å: in charge +5 and +4, N251, In13, O61, O96, O107, O111, O120, O197, O220 and O239; in charge +3, In13, O61, O96, O107, O111, O120, O220 and O239; in charge +2, O61, O96, O107, O111, O220 and O239; in charge +1, O107. The energies and levels of such a charge include that rearrangement. Bare: In charge +2 and +1 the atoms ended in different forms in HSE06 and r²SCAN, so part of their difference is one of structure. Bare: In HSE06's charge +5, +4, +3 and +2 the stack has rebonded well beyond the defect, and an atom over 5 Å away has moved by over 1 Å. Its energy and levels include that rearrangement. Bare: In HSE06 the far atoms' potential fits the model of charge +5 poorly, so its correction is less sure. With the passivant: In HSE06's charge +4 and +3 the form given has rebonded, so that the defect left the site at which it was made, or spread into the glass. A level to a charge that stayed includes that rearrangement, which needn't be undone when the carrier returns. With the passivant: In HSE06 these atoms have left their sites in the clean stack, by up to 3.0 Å: in charge +2, N251; in charge +1 and 0, N251 and O220. The energies and levels of such a charge include that rearrangement. With the passivant: In charge −1 the atoms ended in different forms in HSE06 and r²SCAN, so part of their difference is one of structure. With the passivant: In HSE06 the far atoms' potential fits the model of charge +4 and +3 poorly, so its correction is less sure. "}, {"member": "at a depth of 2.3 Å (O130, which was bonded to four In)", "note": "At mid-gap HSE06 has the charge +5 when bare, and +4 with the passivant. Bare: In HSE06 these atoms have left their sites in the clean stack, by up to 3.5 Å: in charge +7 and +6, N251, O61, O96 and O111; in charge +5 and +4, N251 and In29; in charge +3, +2 and +1, N251; in charge −1, O220. The energies and levels of such a charge include that rearrangement. Bare: In charge +4 and +3 the atoms ended in different forms in HSE06 and r²SCAN, so part of their difference is one of structure. Bare: In HSE06's charge +7 and +6 the stack has rebonded well beyond the defect, and an atom over 5 Å away has moved by over 1 Å. Its energy and levels include that rearrangement. Bare: In HSE06 the far atoms' potential fits the model of charge +7 poorly, so its correction is less sure. With the passivant: In HSE06 these atoms have left their sites in the clean stack, by up to 3.5 Å: in charge +6 and +5, N251, In44, O96 and O111; in charge +4, +3 and +2, N251, In5, O96 and O111; in charge +1, N251 and O220; in charge 0, N251; in charge −1 and −2, In5, In44 and O220. The energies and levels of such a charge include that rearrangement. With the passivant: In charge +6, +2 and +1 the atoms ended in different forms in HSE06 and r²SCAN, so part of their difference is one of structure. With the passivant: In HSE06's charge +5 and 0 the stack has rebonded well beyond the defect, and an atom over 5 Å away has moved by over 1 Å. Its energy and levels include that rearrangement. With the passivant: In HSE06 the far atoms' potential fits the model of charge +6 poorly, so its correction is less sure."}, {"member": "at a depth of 5.5 Å (O86, which was bonded to four In)", "note": "At mid-gap HSE06 has the charge +7 when bare, and +6 with the passivant. Bare: In r²SCAN charge +2 lies 1.15 eV lower, by its relaxation alone, once the defect has moved to a site nearby, which isn't counted here. Bare: In r²SCAN charge +1 lies 0.36 eV lower, by its relaxation alone, once the defect has moved to a site nearby, which isn't counted here. Bare: In HSE06 these atoms have left their sites in the clean stack, by up to 3.1 Å: in charge +7 and +6, N251, In5, In28, In44, O61, O69, O83, O90, O128 and O217; in charge +5 and +4, N251, In5, In28, In44, O54, O61, O121 and O128. The energies and levels of such a charge include that rearrangement. Bare: In HSE06's charge +7, +6, +5 and +4 the stack has rebonded well beyond the defect, and an atom over 5 Å away has moved by over 1 Å. Its energy and levels include that rearrangement. Bare: In HSE06 the far atoms' potential fits the model of charge +7, +6, +5 and +4 poorly, so its correction is less sure. With the passivant: In HSE06 these atoms have left their sites in the clean stack, by up to 3.7 Å: in charge +6, N251, In5, In28, In44, In50, O61, O83, O90, O128, O217 and O240; in charge +5, N251, In5, In28, In44, In50, O61, O90, O128 and O217; in charge +4, N251, In5, In28, In44, In50, O54, O61 and O128; in charge +3, N251, In5, In28, In44, O54, O61, O85, O121, O128 and O240. The energies and levels of such a charge include that rearrangement. With the passivant: In charge +4 the atoms ended in different forms in HSE06 and r²SCAN, so part of their difference is one of structure. With the passivant: In HSE06's charge +6, +5, +4 and +3 the stack has rebonded well beyond the defect, and an atom over 5 Å away has moved by over 1 Å. Its energy and levels include that rearrangement. With the passivant: In HSE06 the far atoms' potential fits the model of charge +6, +5 and +4 poorly, so its correction is less sure."}]}, {"quantity": "the level +4/+3 with the passivant, in eV over the valence edge of amorphous In₂O₃", "methods_and_checks": ["Plane-wave PAW DFT, with waves that fade out about a cutoff of 510 eV and end at 561, the one k-point (¼, ¼, ¼) and 0.01 eV of Gaussian smearing. The meta-GGA r²SCAN and the screened hybrid HSE06 each relaxed all the atoms, at a fixed lattice. The learned potential PET-MAD proposed the forms. Each defect is in its lowest held charge, and a group such as OH is whole unless a note says otherwise. A layer's band edges are calculated apart, in the same functional on a k-mesh, and lined up by the potential at its inner atoms. They are the bulk material's, and lack a thin layer's confinement, though a monolayer's are those of the lone sheet. A crystal's have r²SCAN's shift from spin–orbit coupling, which nothing else has, and a glass's lie in the tails of its bands. Against 10 measured activation energies of H₂'s reaction with dangling bonds and of the H's loss, with zero-point terms, HSE06 was 0.35 eV off on average (16% of their size). That missed our marks, but beat predicting no change between like cases. The others' mean misses were: HISS 0.36 eV (17%), r²SCAN 0.39 eV (18%). At the Si and Ge of a channel, its barriers counted from H₂ in the gas were on average 0.33 eV too low (21%), and its energies to free an H atom 0.48 eV too high (18%). Some of the measured barriers count from H₂ dissolved in the oxide, which could move that first error by 0.1 eV (6%) either way. Those are all in Si, SiGe, SiC or SiO₂, and no other material's, passivant's or step's energy was checked. r²SCAN's anharmonic X–H stretches were on average 2.6% from 12 measured ones, some of them on free surfaces. That failed our check, as it did no better between like cases than predicting no change. Against 10 measured levels of dangling bonds at Si and SiC under SiO₂, HSE06 was 0.58 eV off on average (28% of the gap). That failed our check, as it did no better between like cases than predicting no change. On Si its +1/0 levels were on average 0.31 eV too low (28%), and its 0/−1 levels 0.13 eV too high (12%). Against 46 measured levels of main-group defects in bulk crystals, placed in the middle of such stacks' channels, HSE06 gave a value for 43, and was 0.13 eV off on average (7% of the gap). That missed our marks, but beat predicting no change between like cases. Against 24 measured levels of transition metals placed likewise, HSE06 was 0.18 eV off on average (13% of the gap). That passed our check. Against 9 measured levels in insulators, which are less surely assigned, HSE06 gave a value for 7, and was 0.54 eV off on average (8% of the insulator's calculated gap), mostly too low. That missed our marks, but beat predicting no change between like cases. Against 36 measured valence offsets at insulators, HSE06 was 0.73 eV off on average (36% of their size), mostly too low. That missed our marks, but beat predicting no change between like cases. HSE06's isotropic hyperfine couplings were a median of 22% from 9 measured ones. That missed our marks, but beat predicting no change between like cases."], "members": [{"member": "at a depth of 0.6 Å (O237, which was bonded to two In and one Hf)", "note": "This site's other passivants may count from the higher form, so their energies needn't compare with these. Bare: In HSE06 these atoms have left their sites in the clean stack, by up to 3.3 Å: in charge +5 and +4, N251, In13, O61, O96, O107, O111, O120, O197, O220 and O239; in charge +3, In13, O61, O96, O107, O111, O120, O220 and O239; in charge +2, O61, O96, O107, O111, O220 and O239; in charge +1, O107. The energies and levels of such a charge include that rearrangement. Bare: In charge +2 and +1 the atoms ended in different forms in HSE06 and r²SCAN, so part of their difference is one of structure. Bare: In HSE06's charge +5, +4, +3 and +2 the stack has rebonded well beyond the defect, and an atom over 5 Å away has moved by over 1 Å. Its energy and levels include that rearrangement. Bare: In HSE06 the far atoms' potential fits the model of charge +5 poorly, so its correction is less sure. With the passivant: In HSE06's charge +4 and +3 the form given has rebonded, so that the defect left the site at which it was made, or spread into the glass. A level to a charge that stayed includes that rearrangement, which needn't be undone when the carrier returns. With the passivant: In HSE06 these atoms have left their sites in the clean stack, by up to 3.0 Å: in charge +2, N251; in charge +1 and 0, N251 and O220. The energies and levels of such a charge include that rearrangement. With the passivant: In charge −1 the atoms ended in different forms in HSE06 and r²SCAN, so part of their difference is one of structure. With the passivant: In HSE06 the far atoms' potential fits the model of charge +4 and +3 poorly, so its correction is less sure. ", "HSE06": 2.25, "HISS": 2.66, "TASK": 1.45, "r²SCAN": 1.41}, {"member": "at a depth of 2.3 Å (O130, which was bonded to four In)", "note": "Bare: In HSE06 these atoms have left their sites in the clean stack, by up to 3.5 Å: in charge +7 and +6, N251, O61, O96 and O111; in charge +5 and +4, N251 and In29; in charge +3, +2 and +1, N251; in charge −1, O220. The energies and levels of such a charge include that rearrangement. Bare: In charge +4 and +3 the atoms ended in different forms in HSE06 and r²SCAN, so part of their difference is one of structure. Bare: In HSE06's charge +7 and +6 the stack has rebonded well beyond the defect, and an atom over 5 Å away has moved by over 1 Å. Its energy and levels include that rearrangement. Bare: In HSE06 the far atoms' potential fits the model of charge +7 poorly, so its correction is less sure. With the passivant: In HSE06 these atoms have left their sites in the clean stack, by up to 3.5 Å: in charge +6 and +5, N251, In44, O96 and O111; in charge +4, +3 and +2, N251, In5, O96 and O111; in charge +1, N251 and O220; in charge 0, N251; in charge −1 and −2, In5, In44 and O220. The energies and levels of such a charge include that rearrangement. With the passivant: In charge +6, +2 and +1 the atoms ended in different forms in HSE06 and r²SCAN, so part of their difference is one of structure. With the passivant: In HSE06's charge +5 and 0 the stack has rebonded well beyond the defect, and an atom over 5 Å away has moved by over 1 Å. Its energy and levels include that rearrangement. With the passivant: In HSE06 the far atoms' potential fits the model of charge +6 poorly, so its correction is less sure.", "r²SCAN": 0.8}, {"member": "at a depth of 5.5 Å (O86, which was bonded to four In)", "note": "Bare: In r²SCAN charge +2 lies 1.15 eV lower, by its relaxation alone, once the defect has moved to a site nearby, which isn't counted here. Bare: In r²SCAN charge +1 lies 0.36 eV lower, by its relaxation alone, once the defect has moved to a site nearby, which isn't counted here. Bare: In HSE06 these atoms have left their sites in the clean stack, by up to 3.1 Å: in charge +7 and +6, N251, In5, In28, In44, O61, O69, O83, O90, O128 and O217; in charge +5 and +4, N251, In5, In28, In44, O54, O61, O121 and O128. The energies and levels of such a charge include that rearrangement. Bare: In HSE06's charge +7, +6, +5 and +4 the stack has rebonded well beyond the defect, and an atom over 5 Å away has moved by over 1 Å. Its energy and levels include that rearrangement. Bare: In HSE06 the far atoms' potential fits the model of charge +7, +6, +5 and +4 poorly, so its correction is less sure. With the passivant: In HSE06 these atoms have left their sites in the clean stack, by up to 3.7 Å: in charge +6, N251, In5, In28, In44, In50, O61, O83, O90, O128, O217 and O240; in charge +5, N251, In5, In28, In44, In50, O61, O90, O128 and O217; in charge +4, N251, In5, In28, In44, In50, O54, O61 and O128; in charge +3, N251, In5, In28, In44, O54, O61, O85, O121, O128 and O240. The energies and levels of such a charge include that rearrangement. With the passivant: In charge +4 the atoms ended in different forms in HSE06 and r²SCAN, so part of their difference is one of structure. With the passivant: In HSE06's charge +6, +5, +4 and +3 the stack has rebonded well beyond the defect, and an atom over 5 Å away has moved by over 1 Å. Its energy and levels include that rearrangement. With the passivant: In HSE06 the far atoms' potential fits the model of charge +6, +5 and +4 poorly, so its correction is less sure.", "HSE06": 2.87, "HISS": 3.35, "TASK": 1.96, "r²SCAN": 1.58}]}, {"quantity": "the level +3/+2 with the passivant, in eV over the valence edge of amorphous In₂O₃", "methods_and_checks": ["Plane-wave PAW DFT, with waves that fade out about a cutoff of 510 eV and end at 561, the one k-point (¼, ¼, ¼) and 0.01 eV of Gaussian smearing. The meta-GGA r²SCAN and the screened hybrid HSE06 each relaxed all the atoms, at a fixed lattice. The learned potential PET-MAD proposed the forms. Each defect is in its lowest held charge, and a group such as OH is whole unless a note says otherwise. A layer's band edges are calculated apart, in the same functional on a k-mesh, and lined up by the potential at its inner atoms. They are the bulk material's, and lack a thin layer's confinement, though a monolayer's are those of the lone sheet. A crystal's have r²SCAN's shift from spin–orbit coupling, which nothing else has, and a glass's lie in the tails of its bands. Against 10 measured activation energies of H₂'s reaction with dangling bonds and of the H's loss, with zero-point terms, HSE06 was 0.35 eV off on average (16% of their size). That missed our marks, but beat predicting no change between like cases. The others' mean misses were: HISS 0.36 eV (17%), r²SCAN 0.39 eV (18%). At the Si and Ge of a channel, its barriers counted from H₂ in the gas were on average 0.33 eV too low (21%), and its energies to free an H atom 0.48 eV too high (18%). Some of the measured barriers count from H₂ dissolved in the oxide, which could move that first error by 0.1 eV (6%) either way. Those are all in Si, SiGe, SiC or SiO₂, and no other material's, passivant's or step's energy was checked. r²SCAN's anharmonic X–H stretches were on average 2.6% from 12 measured ones, some of them on free surfaces. That failed our check, as it did no better between like cases than predicting no change. Against 10 measured levels of dangling bonds at Si and SiC under SiO₂, HSE06 was 0.58 eV off on average (28% of the gap). That failed our check, as it did no better between like cases than predicting no change. On Si its +1/0 levels were on average 0.31 eV too low (28%), and its 0/−1 levels 0.13 eV too high (12%). Against 46 measured levels of main-group defects in bulk crystals, placed in the middle of such stacks' channels, HSE06 gave a value for 43, and was 0.13 eV off on average (7% of the gap). That missed our marks, but beat predicting no change between like cases. Against 24 measured levels of transition metals placed likewise, HSE06 was 0.18 eV off on average (13% of the gap). That passed our check. Against 9 measured levels in insulators, which are less surely assigned, HSE06 gave a value for 7, and was 0.54 eV off on average (8% of the insulator's calculated gap), mostly too low. That missed our marks, but beat predicting no change between like cases. Against 36 measured valence offsets at insulators, HSE06 was 0.73 eV off on average (36% of their size), mostly too low. That missed our marks, but beat predicting no change between like cases. HSE06's isotropic hyperfine couplings were a median of 22% from 9 measured ones. That missed our marks, but beat predicting no change between like cases."], "members": [{"member": "at a depth of 0.6 Å (O237, which was bonded to two In and one Hf)", "note": "In HSE06 these two charges are never the lowest together. This site's other passivants may count from the higher form, so their energies needn't compare with these. Bare: In HSE06 these atoms have left their sites in the clean stack, by up to 3.3 Å: in charge +5 and +4, N251, In13, O61, O96, O107, O111, O120, O197, O220 and O239; in charge +3, In13, O61, O96, O107, O111, O120, O220 and O239; in charge +2, O61, O96, O107, O111, O220 and O239; in charge +1, O107. The energies and levels of such a charge include that rearrangement. Bare: In charge +2 and +1 the atoms ended in different forms in HSE06 and r²SCAN, so part of their difference is one of structure. Bare: In HSE06's charge +5, +4, +3 and +2 the stack has rebonded well beyond the defect, and an atom over 5 Å away has moved by over 1 Å. Its energy and levels include that rearrangement. Bare: In HSE06 the far atoms' potential fits the model of charge +5 poorly, so its correction is less sure. With the passivant: In HSE06's charge +4 and +3 the form given has rebonded, so that the defect left the site at which it was made, or spread into the glass. A level to a charge that stayed includes that rearrangement, which needn't be undone when the carrier returns. With the passivant: In HSE06 these atoms have left their sites in the clean stack, by up to 3.0 Å: in charge +2, N251; in charge +1 and 0, N251 and O220. The energies and levels of such a charge include that rearrangement. With the passivant: In charge −1 the atoms ended in different forms in HSE06 and r²SCAN, so part of their difference is one of structure. With the passivant: In HSE06 the far atoms' potential fits the model of charge +4 and +3 poorly, so its correction is less sure. ", "HSE06": 2.7, "HISS": 3.3, "TASK": 1.39, "r²SCAN": 1.69}, {"member": "at a depth of 2.3 Å (O130, which was bonded to four In)", "note": "In HSE06 these two charges are never the lowest together. Bare: In HSE06 these atoms have left their sites in the clean stack, by up to 3.5 Å: in charge +7 and +6, N251, O61, O96 and O111; in charge +5 and +4, N251 and In29; in charge +3, +2 and +1, N251; in charge −1, O220. The energies and levels of such a charge include that rearrangement. Bare: In charge +4 and +3 the atoms ended in different forms in HSE06 and r²SCAN, so part of their difference is one of structure. Bare: In HSE06's charge +7 and +6 the stack has rebonded well beyond the defect, and an atom over 5 Å away has moved by over 1 Å. Its energy and levels include that rearrangement. Bare: In HSE06 the far atoms' potential fits the model of charge +7 poorly, so its correction is less sure. With the passivant: In HSE06 these atoms have left their sites in the clean stack, by up to 3.5 Å: in charge +6 and +5, N251, In44, O96 and O111; in charge +4, +3 and +2, N251, In5, O96 and O111; in charge +1, N251 and O220; in charge 0, N251; in charge −1 and −2, In5, In44 and O220. The energies and levels of such a charge include that rearrangement. With the passivant: In charge +6, +2 and +1 the atoms ended in different forms in HSE06 and r²SCAN, so part of their difference is one of structure. With the passivant: In HSE06's charge +5 and 0 the stack has rebonded well beyond the defect, and an atom over 5 Å away has moved by over 1 Å. Its energy and levels include that rearrangement. With the passivant: In HSE06 the far atoms' potential fits the model of charge +6 poorly, so its correction is less sure."}]}, {"quantity": "the level +2/+1 with the passivant, in eV over the valence edge of amorphous In₂O₃", "methods_and_checks": ["Plane-wave PAW DFT, with waves that fade out about a cutoff of 510 eV and end at 561, the one k-point (¼, ¼, ¼) and 0.01 eV of Gaussian smearing. The meta-GGA r²SCAN and the screened hybrid HSE06 each relaxed all the atoms, at a fixed lattice. The learned potential PET-MAD proposed the forms. Each defect is in its lowest held charge, and a group such as OH is whole unless a note says otherwise. A layer's band edges are calculated apart, in the same functional on a k-mesh, and lined up by the potential at its inner atoms. They are the bulk material's, and lack a thin layer's confinement, though a monolayer's are those of the lone sheet. A crystal's have r²SCAN's shift from spin–orbit coupling, which nothing else has, and a glass's lie in the tails of its bands. Against 10 measured activation energies of H₂'s reaction with dangling bonds and of the H's loss, with zero-point terms, HSE06 was 0.35 eV off on average (16% of their size). That missed our marks, but beat predicting no change between like cases. The others' mean misses were: HISS 0.36 eV (17%), r²SCAN 0.39 eV (18%). At the Si and Ge of a channel, its barriers counted from H₂ in the gas were on average 0.33 eV too low (21%), and its energies to free an H atom 0.48 eV too high (18%). Some of the measured barriers count from H₂ dissolved in the oxide, which could move that first error by 0.1 eV (6%) either way. Those are all in Si, SiGe, SiC or SiO₂, and no other material's, passivant's or step's energy was checked. r²SCAN's anharmonic X–H stretches were on average 2.6% from 12 measured ones, some of them on free surfaces. That failed our check, as it did no better between like cases than predicting no change. Against 10 measured levels of dangling bonds at Si and SiC under SiO₂, HSE06 was 0.58 eV off on average (28% of the gap). That failed our check, as it did no better between like cases than predicting no change. On Si its +1/0 levels were on average 0.31 eV too low (28%), and its 0/−1 levels 0.13 eV too high (12%). Against 46 measured levels of main-group defects in bulk crystals, placed in the middle of such stacks' channels, HSE06 gave a value for 43, and was 0.13 eV off on average (7% of the gap). That missed our marks, but beat predicting no change between like cases. Against 24 measured levels of transition metals placed likewise, HSE06 was 0.18 eV off on average (13% of the gap). That passed our check. Against 9 measured levels in insulators, which are less surely assigned, HSE06 gave a value for 7, and was 0.54 eV off on average (8% of the insulator's calculated gap), mostly too low. That missed our marks, but beat predicting no change between like cases. Against 36 measured valence offsets at insulators, HSE06 was 0.73 eV off on average (36% of their size), mostly too low. That missed our marks, but beat predicting no change between like cases. HSE06's isotropic hyperfine couplings were a median of 22% from 9 measured ones. That missed our marks, but beat predicting no change between like cases."], "members": [{"member": "at a depth of 0.6 Å (O237, which was bonded to two In and one Hf)", "note": "In HSE06 these two charges are never the lowest together. This site's other passivants may count from the higher form, so their energies needn't compare with these. Bare: In HSE06 these atoms have left their sites in the clean stack, by up to 3.3 Å: in charge +5 and +4, N251, In13, O61, O96, O107, O111, O120, O197, O220 and O239; in charge +3, In13, O61, O96, O107, O111, O120, O220 and O239; in charge +2, O61, O96, O107, O111, O220 and O239; in charge +1, O107. The energies and levels of such a charge include that rearrangement. Bare: In charge +2 and +1 the atoms ended in different forms in HSE06 and r²SCAN, so part of their difference is one of structure. Bare: In HSE06's charge +5, +4, +3 and +2 the stack has rebonded well beyond the defect, and an atom over 5 Å away has moved by over 1 Å. Its energy and levels include that rearrangement. Bare: In HSE06 the far atoms' potential fits the model of charge +5 poorly, so its correction is less sure. With the passivant: In HSE06's charge +4 and +3 the form given has rebonded, so that the defect left the site at which it was made, or spread into the glass. A level to a charge that stayed includes that rearrangement, which needn't be undone when the carrier returns. With the passivant: In HSE06 these atoms have left their sites in the clean stack, by up to 3.0 Å: in charge +2, N251; in charge +1 and 0, N251 and O220. The energies and levels of such a charge include that rearrangement. With the passivant: In charge −1 the atoms ended in different forms in HSE06 and r²SCAN, so part of their difference is one of structure. With the passivant: In HSE06 the far atoms' potential fits the model of charge +4 and +3 poorly, so its correction is less sure. ", "HISS": 2.52, "TASK": 1.75, "r²SCAN": 1.15}, {"member": "at a depth of 2.3 Å (O130, which was bonded to four In)", "note": "In HSE06 these two charges are never the lowest together. Bare: In HSE06 these atoms have left their sites in the clean stack, by up to 3.5 Å: in charge +7 and +6, N251, O61, O96 and O111; in charge +5 and +4, N251 and In29; in charge +3, +2 and +1, N251; in charge −1, O220. The energies and levels of such a charge include that rearrangement. Bare: In charge +4 and +3 the atoms ended in different forms in HSE06 and r²SCAN, so part of their difference is one of structure. Bare: In HSE06's charge +7 and +6 the stack has rebonded well beyond the defect, and an atom over 5 Å away has moved by over 1 Å. Its energy and levels include that rearrangement. Bare: In HSE06 the far atoms' potential fits the model of charge +7 poorly, so its correction is less sure. With the passivant: In HSE06 these atoms have left their sites in the clean stack, by up to 3.5 Å: in charge +6 and +5, N251, In44, O96 and O111; in charge +4, +3 and +2, N251, In5, O96 and O111; in charge +1, N251 and O220; in charge 0, N251; in charge −1 and −2, In5, In44 and O220. The energies and levels of such a charge include that rearrangement. With the passivant: In charge +6, +2 and +1 the atoms ended in different forms in HSE06 and r²SCAN, so part of their difference is one of structure. With the passivant: In HSE06's charge +5 and 0 the stack has rebonded well beyond the defect, and an atom over 5 Å away has moved by over 1 Å. Its energy and levels include that rearrangement. With the passivant: In HSE06 the far atoms' potential fits the model of charge +6 poorly, so its correction is less sure."}]}, {"quantity": "the level +1/0 with the passivant, in eV over the valence edge of amorphous In₂O₃", "methods_and_checks": ["Plane-wave PAW DFT, with waves that fade out about a cutoff of 510 eV and end at 561, the one k-point (¼, ¼, ¼) and 0.01 eV of Gaussian smearing. The meta-GGA r²SCAN and the screened hybrid HSE06 each relaxed all the atoms, at a fixed lattice. The learned potential PET-MAD proposed the forms. Each defect is in its lowest held charge, and a group such as OH is whole unless a note says otherwise. A layer's band edges are calculated apart, in the same functional on a k-mesh, and lined up by the potential at its inner atoms. They are the bulk material's, and lack a thin layer's confinement, though a monolayer's are those of the lone sheet. A crystal's have r²SCAN's shift from spin–orbit coupling, which nothing else has, and a glass's lie in the tails of its bands. Against 10 measured activation energies of H₂'s reaction with dangling bonds and of the H's loss, with zero-point terms, HSE06 was 0.35 eV off on average (16% of their size). That missed our marks, but beat predicting no change between like cases. The others' mean misses were: HISS 0.36 eV (17%), r²SCAN 0.39 eV (18%). At the Si and Ge of a channel, its barriers counted from H₂ in the gas were on average 0.33 eV too low (21%), and its energies to free an H atom 0.48 eV too high (18%). Some of the measured barriers count from H₂ dissolved in the oxide, which could move that first error by 0.1 eV (6%) either way. Those are all in Si, SiGe, SiC or SiO₂, and no other material's, passivant's or step's energy was checked. r²SCAN's anharmonic X–H stretches were on average 2.6% from 12 measured ones, some of them on free surfaces. That failed our check, as it did no better between like cases than predicting no change. Against 10 measured levels of dangling bonds at Si and SiC under SiO₂, HSE06 was 0.58 eV off on average (28% of the gap). That failed our check, as it did no better between like cases than predicting no change. On Si its +1/0 levels were on average 0.31 eV too low (28%), and its 0/−1 levels 0.13 eV too high (12%). Against 46 measured levels of main-group defects in bulk crystals, placed in the middle of such stacks' channels, HSE06 gave a value for 43, and was 0.13 eV off on average (7% of the gap). That missed our marks, but beat predicting no change between like cases. Against 24 measured levels of transition metals placed likewise, HSE06 was 0.18 eV off on average (13% of the gap). That passed our check. Against 9 measured levels in insulators, which are less surely assigned, HSE06 gave a value for 7, and was 0.54 eV off on average (8% of the insulator's calculated gap), mostly too low. That missed our marks, but beat predicting no change between like cases. Against 36 measured valence offsets at insulators, HSE06 was 0.73 eV off on average (36% of their size), mostly too low. That missed our marks, but beat predicting no change between like cases. HSE06's isotropic hyperfine couplings were a median of 22% from 9 measured ones. That missed our marks, but beat predicting no change between like cases."], "members": [{"member": "at a depth of 0.6 Å (O237, which was bonded to two In and one Hf)", "note": "In HSE06 these two charges are never the lowest together. This site's other passivants may count from the higher form, so their energies needn't compare with these. Bare: In HSE06 these atoms have left their sites in the clean stack, by up to 3.3 Å: in charge +5 and +4, N251, In13, O61, O96, O107, O111, O120, O197, O220 and O239; in charge +3, In13, O61, O96, O107, O111, O120, O220 and O239; in charge +2, O61, O96, O107, O111, O220 and O239; in charge +1, O107. The energies and levels of such a charge include that rearrangement. Bare: In charge +2 and +1 the atoms ended in different forms in HSE06 and r²SCAN, so part of their difference is one of structure. Bare: In HSE06's charge +5, +4, +3 and +2 the stack has rebonded well beyond the defect, and an atom over 5 Å away has moved by over 1 Å. Its energy and levels include that rearrangement. Bare: In HSE06 the far atoms' potential fits the model of charge +5 poorly, so its correction is less sure. With the passivant: In HSE06's charge +4 and +3 the form given has rebonded, so that the defect left the site at which it was made, or spread into the glass. A level to a charge that stayed includes that rearrangement, which needn't be undone when the carrier returns. With the passivant: In HSE06 these atoms have left their sites in the clean stack, by up to 3.0 Å: in charge +2, N251; in charge +1 and 0, N251 and O220. The energies and levels of such a charge include that rearrangement. With the passivant: In charge −1 the atoms ended in different forms in HSE06 and r²SCAN, so part of their difference is one of structure. With the passivant: In HSE06 the far atoms' potential fits the model of charge +4 and +3 poorly, so its correction is less sure. ", "HSE06": 2.12, "HISS": 2.73, "TASK": 1.32, "r²SCAN": 1.28}, {"member": "at a depth of 2.3 Å (O130, which was bonded to four In)", "note": "In HSE06 these two charges are never the lowest together. Bare: In HSE06 these atoms have left their sites in the clean stack, by up to 3.5 Å: in charge +7 and +6, N251, O61, O96 and O111; in charge +5 and +4, N251 and In29; in charge +3, +2 and +1, N251; in charge −1, O220. The energies and levels of such a charge include that rearrangement. Bare: In charge +4 and +3 the atoms ended in different forms in HSE06 and r²SCAN, so part of their difference is one of structure. Bare: In HSE06's charge +7 and +6 the stack has rebonded well beyond the defect, and an atom over 5 Å away has moved by over 1 Å. Its energy and levels include that rearrangement. Bare: In HSE06 the far atoms' potential fits the model of charge +7 poorly, so its correction is less sure. With the passivant: In HSE06 these atoms have left their sites in the clean stack, by up to 3.5 Å: in charge +6 and +5, N251, In44, O96 and O111; in charge +4, +3 and +2, N251, In5, O96 and O111; in charge +1, N251 and O220; in charge 0, N251; in charge −1 and −2, In5, In44 and O220. The energies and levels of such a charge include that rearrangement. With the passivant: In charge +6, +2 and +1 the atoms ended in different forms in HSE06 and r²SCAN, so part of their difference is one of structure. With the passivant: In HSE06's charge +5 and 0 the stack has rebonded well beyond the defect, and an atom over 5 Å away has moved by over 1 Å. Its energy and levels include that rearrangement. With the passivant: In HSE06 the far atoms' potential fits the model of charge +6 poorly, so its correction is less sure."}]}, {"quantity": "the level 0/−1 with the passivant, in eV over the valence edge of amorphous In₂O₃", "methods_and_checks": ["Plane-wave PAW DFT, with waves that fade out about a cutoff of 510 eV and end at 561, the one k-point (¼, ¼, ¼) and 0.01 eV of Gaussian smearing. The meta-GGA r²SCAN and the screened hybrid HSE06 each relaxed all the atoms, at a fixed lattice. The learned potential PET-MAD proposed the forms. Each defect is in its lowest held charge, and a group such as OH is whole unless a note says otherwise. A layer's band edges are calculated apart, in the same functional on a k-mesh, and lined up by the potential at its inner atoms. They are the bulk material's, and lack a thin layer's confinement, though a monolayer's are those of the lone sheet. A crystal's have r²SCAN's shift from spin–orbit coupling, which nothing else has, and a glass's lie in the tails of its bands. Against 10 measured activation energies of H₂'s reaction with dangling bonds and of the H's loss, with zero-point terms, HSE06 was 0.35 eV off on average (16% of their size). That missed our marks, but beat predicting no change between like cases. The others' mean misses were: HISS 0.36 eV (17%), r²SCAN 0.39 eV (18%). At the Si and Ge of a channel, its barriers counted from H₂ in the gas were on average 0.33 eV too low (21%), and its energies to free an H atom 0.48 eV too high (18%). Some of the measured barriers count from H₂ dissolved in the oxide, which could move that first error by 0.1 eV (6%) either way. Those are all in Si, SiGe, SiC or SiO₂, and no other material's, passivant's or step's energy was checked. r²SCAN's anharmonic X–H stretches were on average 2.6% from 12 measured ones, some of them on free surfaces. That failed our check, as it did no better between like cases than predicting no change. Against 10 measured levels of dangling bonds at Si and SiC under SiO₂, HSE06 was 0.58 eV off on average (28% of the gap). That failed our check, as it did no better between like cases than predicting no change. On Si its +1/0 levels were on average 0.31 eV too low (28%), and its 0/−1 levels 0.13 eV too high (12%). Against 46 measured levels of main-group defects in bulk crystals, placed in the middle of such stacks' channels, HSE06 gave a value for 43, and was 0.13 eV off on average (7% of the gap). That missed our marks, but beat predicting no change between like cases. Against 24 measured levels of transition metals placed likewise, HSE06 was 0.18 eV off on average (13% of the gap). That passed our check. Against 9 measured levels in insulators, which are less surely assigned, HSE06 gave a value for 7, and was 0.54 eV off on average (8% of the insulator's calculated gap), mostly too low. That missed our marks, but beat predicting no change between like cases. Against 36 measured valence offsets at insulators, HSE06 was 0.73 eV off on average (36% of their size), mostly too low. That missed our marks, but beat predicting no change between like cases. HSE06's isotropic hyperfine couplings were a median of 22% from 9 measured ones. That missed our marks, but beat predicting no change between like cases."], "members": [{"member": "at a depth of 0.6 Å (O237, which was bonded to two In and one Hf)", "note": "This site's other passivants may count from the higher form, so their energies needn't compare with these. Bare: In HSE06 these atoms have left their sites in the clean stack, by up to 3.3 Å: in charge +5 and +4, N251, In13, O61, O96, O107, O111, O120, O197, O220 and O239; in charge +3, In13, O61, O96, O107, O111, O120, O220 and O239; in charge +2, O61, O96, O107, O111, O220 and O239; in charge +1, O107. The energies and levels of such a charge include that rearrangement. Bare: In charge +2 and +1 the atoms ended in different forms in HSE06 and r²SCAN, so part of their difference is one of structure. Bare: In HSE06's charge +5, +4, +3 and +2 the stack has rebonded well beyond the defect, and an atom over 5 Å away has moved by over 1 Å. Its energy and levels include that rearrangement. Bare: In HSE06 the far atoms' potential fits the model of charge +5 poorly, so its correction is less sure. With the passivant: In HSE06's charge +4 and +3 the form given has rebonded, so that the defect left the site at which it was made, or spread into the glass. A level to a charge that stayed includes that rearrangement, which needn't be undone when the carrier returns. With the passivant: In HSE06 these atoms have left their sites in the clean stack, by up to 3.0 Å: in charge +2, N251; in charge +1 and 0, N251 and O220. The energies and levels of such a charge include that rearrangement. With the passivant: In charge −1 the atoms ended in different forms in HSE06 and r²SCAN, so part of their difference is one of structure. With the passivant: In HSE06 the far atoms' potential fits the model of charge +4 and +3 poorly, so its correction is less sure. ", "HSE06": 2.46, "HISS": 2.82, "TASK": 1.1}, {"member": "at a depth of 2.3 Å (O130, which was bonded to four In)", "note": "In HSE06 these two charges are never the lowest together. Bare: In HSE06 these atoms have left their sites in the clean stack, by up to 3.5 Å: in charge +7 and +6, N251, O61, O96 and O111; in charge +5 and +4, N251 and In29; in charge +3, +2 and +1, N251; in charge −1, O220. The energies and levels of such a charge include that rearrangement. Bare: In charge +4 and +3 the atoms ended in different forms in HSE06 and r²SCAN, so part of their difference is one of structure. Bare: In HSE06's charge +7 and +6 the stack has rebonded well beyond the defect, and an atom over 5 Å away has moved by over 1 Å. Its energy and levels include that rearrangement. Bare: In HSE06 the far atoms' potential fits the model of charge +7 poorly, so its correction is less sure. With the passivant: In HSE06 these atoms have left their sites in the clean stack, by up to 3.5 Å: in charge +6 and +5, N251, In44, O96 and O111; in charge +4, +3 and +2, N251, In5, O96 and O111; in charge +1, N251 and O220; in charge 0, N251; in charge −1 and −2, In5, In44 and O220. The energies and levels of such a charge include that rearrangement. With the passivant: In charge +6, +2 and +1 the atoms ended in different forms in HSE06 and r²SCAN, so part of their difference is one of structure. With the passivant: In HSE06's charge +5 and 0 the stack has rebonded well beyond the defect, and an atom over 5 Å away has moved by over 1 Å. Its energy and levels include that rearrangement. With the passivant: In HSE06 the far atoms' potential fits the model of charge +6 poorly, so its correction is less sure."}]}, {"quantity": "the level −1/−2 with the passivant, in eV over the valence edge of amorphous In₂O₃", "methods_and_checks": ["Plane-wave PAW DFT, with waves that fade out about a cutoff of 510 eV and end at 561, the one k-point (¼, ¼, ¼) and 0.01 eV of Gaussian smearing. The meta-GGA r²SCAN and the screened hybrid HSE06 each relaxed all the atoms, at a fixed lattice. The learned potential PET-MAD proposed the forms. Each defect is in its lowest held charge, and a group such as OH is whole unless a note says otherwise. A layer's band edges are calculated apart, in the same functional on a k-mesh, and lined up by the potential at its inner atoms. They are the bulk material's, and lack a thin layer's confinement, though a monolayer's are those of the lone sheet. A crystal's have r²SCAN's shift from spin–orbit coupling, which nothing else has, and a glass's lie in the tails of its bands. Against 10 measured activation energies of H₂'s reaction with dangling bonds and of the H's loss, with zero-point terms, HSE06 was 0.35 eV off on average (16% of their size). That missed our marks, but beat predicting no change between like cases. The others' mean misses were: HISS 0.36 eV (17%), r²SCAN 0.39 eV (18%). At the Si and Ge of a channel, its barriers counted from H₂ in the gas were on average 0.33 eV too low (21%), and its energies to free an H atom 0.48 eV too high (18%). Some of the measured barriers count from H₂ dissolved in the oxide, which could move that first error by 0.1 eV (6%) either way. Those are all in Si, SiGe, SiC or SiO₂, and no other material's, passivant's or step's energy was checked. r²SCAN's anharmonic X–H stretches were on average 2.6% from 12 measured ones, some of them on free surfaces. That failed our check, as it did no better between like cases than predicting no change. Against 10 measured levels of dangling bonds at Si and SiC under SiO₂, HSE06 was 0.58 eV off on average (28% of the gap). That failed our check, as it did no better between like cases than predicting no change. On Si its +1/0 levels were on average 0.31 eV too low (28%), and its 0/−1 levels 0.13 eV too high (12%). Against 46 measured levels of main-group defects in bulk crystals, placed in the middle of such stacks' channels, HSE06 gave a value for 43, and was 0.13 eV off on average (7% of the gap). That missed our marks, but beat predicting no change between like cases. Against 24 measured levels of transition metals placed likewise, HSE06 was 0.18 eV off on average (13% of the gap). That passed our check. Against 9 measured levels in insulators, which are less surely assigned, HSE06 gave a value for 7, and was 0.54 eV off on average (8% of the insulator's calculated gap), mostly too low. That missed our marks, but beat predicting no change between like cases. Against 36 measured valence offsets at insulators, HSE06 was 0.73 eV off on average (36% of their size), mostly too low. That missed our marks, but beat predicting no change between like cases. HSE06's isotropic hyperfine couplings were a median of 22% from 9 measured ones. That missed our marks, but beat predicting no change between like cases."], "members": [{"member": "at a depth of 0.6 Å (O237, which was bonded to two In and one Hf)", "note": "This site's other passivants may count from the higher form, so their energies needn't compare with these. Bare: In HSE06 these atoms have left their sites in the clean stack, by up to 3.3 Å: in charge +5 and +4, N251, In13, O61, O96, O107, O111, O120, O197, O220 and O239; in charge +3, In13, O61, O96, O107, O111, O120, O220 and O239; in charge +2, O61, O96, O107, O111, O220 and O239; in charge +1, O107. The energies and levels of such a charge include that rearrangement. Bare: In charge +2 and +1 the atoms ended in different forms in HSE06 and r²SCAN, so part of their difference is one of structure. Bare: In HSE06's charge +5, +4, +3 and +2 the stack has rebonded well beyond the defect, and an atom over 5 Å away has moved by over 1 Å. Its energy and levels include that rearrangement. Bare: In HSE06 the far atoms' potential fits the model of charge +5 poorly, so its correction is less sure. With the passivant: In HSE06's charge +4 and +3 the form given has rebonded, so that the defect left the site at which it was made, or spread into the glass. A level to a charge that stayed includes that rearrangement, which needn't be undone when the carrier returns. With the passivant: In HSE06 these atoms have left their sites in the clean stack, by up to 3.0 Å: in charge +2, N251; in charge +1 and 0, N251 and O220. The energies and levels of such a charge include that rearrangement. With the passivant: In charge −1 the atoms ended in different forms in HSE06 and r²SCAN, so part of their difference is one of structure. With the passivant: In HSE06 the far atoms' potential fits the model of charge +4 and +3 poorly, so its correction is less sure. ", "HSE06": 2.5, "HISS": 3.14, "r²SCAN": 1.81}, {"member": "at a depth of 2.3 Å (O130, which was bonded to four In)", "note": "In HSE06 these two charges are never the lowest together. Bare: In HSE06 these atoms have left their sites in the clean stack, by up to 3.5 Å: in charge +7 and +6, N251, O61, O96 and O111; in charge +5 and +4, N251 and In29; in charge +3, +2 and +1, N251; in charge −1, O220. The energies and levels of such a charge include that rearrangement. Bare: In charge +4 and +3 the atoms ended in different forms in HSE06 and r²SCAN, so part of their difference is one of structure. Bare: In HSE06's charge +7 and +6 the stack has rebonded well beyond the defect, and an atom over 5 Å away has moved by over 1 Å. Its energy and levels include that rearrangement. Bare: In HSE06 the far atoms' potential fits the model of charge +7 poorly, so its correction is less sure. With the passivant: In HSE06 these atoms have left their sites in the clean stack, by up to 3.5 Å: in charge +6 and +5, N251, In44, O96 and O111; in charge +4, +3 and +2, N251, In5, O96 and O111; in charge +1, N251 and O220; in charge 0, N251; in charge −1 and −2, In5, In44 and O220. The energies and levels of such a charge include that rearrangement. With the passivant: In charge +6, +2 and +1 the atoms ended in different forms in HSE06 and r²SCAN, so part of their difference is one of structure. With the passivant: In HSE06's charge +5 and 0 the stack has rebonded well beyond the defect, and an atom over 5 Å away has moved by over 1 Å. Its energy and levels include that rearrangement. With the passivant: In HSE06 the far atoms' potential fits the model of charge +6 poorly, so its correction is less sure.", "HSE06": 1.45, "TASK": 0.77, "r²SCAN": 0.77}]}, {"quantity": "the level +6/+5 with the passivant, in eV over the valence edge of amorphous In₂O₃", "methods_and_checks": ["Plane-wave PAW DFT, with waves that fade out about a cutoff of 510 eV and end at 561, the one k-point (¼, ¼, ¼) and 0.01 eV of Gaussian smearing. The meta-GGA r²SCAN and the screened hybrid HSE06 each relaxed all the atoms, at a fixed lattice. The learned potential PET-MAD proposed the forms. Each defect is in its lowest held charge, and a group such as OH is whole unless a note says otherwise. A layer's band edges are calculated apart, in the same functional on a k-mesh, and lined up by the potential at its inner atoms. They are the bulk material's, and lack a thin layer's confinement, though a monolayer's are those of the lone sheet. A crystal's have r²SCAN's shift from spin–orbit coupling, which nothing else has, and a glass's lie in the tails of its bands. Against 10 measured activation energies of H₂'s reaction with dangling bonds and of the H's loss, with zero-point terms, HSE06 was 0.35 eV off on average (16% of their size). That missed our marks, but beat predicting no change between like cases. The others' mean misses were: HISS 0.36 eV (17%), r²SCAN 0.39 eV (18%). At the Si and Ge of a channel, its barriers counted from H₂ in the gas were on average 0.33 eV too low (21%), and its energies to free an H atom 0.48 eV too high (18%). Some of the measured barriers count from H₂ dissolved in the oxide, which could move that first error by 0.1 eV (6%) either way. Those are all in Si, SiGe, SiC or SiO₂, and no other material's, passivant's or step's energy was checked. r²SCAN's anharmonic X–H stretches were on average 2.6% from 12 measured ones, some of them on free surfaces. That failed our check, as it did no better between like cases than predicting no change. Against 10 measured levels of dangling bonds at Si and SiC under SiO₂, HSE06 was 0.58 eV off on average (28% of the gap). That failed our check, as it did no better between like cases than predicting no change. On Si its +1/0 levels were on average 0.31 eV too low (28%), and its 0/−1 levels 0.13 eV too high (12%). Against 46 measured levels of main-group defects in bulk crystals, placed in the middle of such stacks' channels, HSE06 gave a value for 43, and was 0.13 eV off on average (7% of the gap). That missed our marks, but beat predicting no change between like cases. Against 24 measured levels of transition metals placed likewise, HSE06 was 0.18 eV off on average (13% of the gap). That passed our check. Against 9 measured levels in insulators, which are less surely assigned, HSE06 gave a value for 7, and was 0.54 eV off on average (8% of the insulator's calculated gap), mostly too low. That missed our marks, but beat predicting no change between like cases. Against 36 measured valence offsets at insulators, HSE06 was 0.73 eV off on average (36% of their size), mostly too low. That missed our marks, but beat predicting no change between like cases. HSE06's isotropic hyperfine couplings were a median of 22% from 9 measured ones. That missed our marks, but beat predicting no change between like cases."], "members": [{"member": "at a depth of 2.3 Å (O130, which was bonded to four In)", "note": "In HSE06 these two charges are never the lowest together. Bare: In HSE06 these atoms have left their sites in the clean stack, by up to 3.5 Å: in charge +7 and +6, N251, O61, O96 and O111; in charge +5 and +4, N251 and In29; in charge +3, +2 and +1, N251; in charge −1, O220. The energies and levels of such a charge include that rearrangement. Bare: In charge +4 and +3 the atoms ended in different forms in HSE06 and r²SCAN, so part of their difference is one of structure. Bare: In HSE06's charge +7 and +6 the stack has rebonded well beyond the defect, and an atom over 5 Å away has moved by over 1 Å. Its energy and levels include that rearrangement. Bare: In HSE06 the far atoms' potential fits the model of charge +7 poorly, so its correction is less sure. With the passivant: In HSE06 these atoms have left their sites in the clean stack, by up to 3.5 Å: in charge +6 and +5, N251, In44, O96 and O111; in charge +4, +3 and +2, N251, In5, O96 and O111; in charge +1, N251 and O220; in charge 0, N251; in charge −1 and −2, In5, In44 and O220. The energies and levels of such a charge include that rearrangement. With the passivant: In charge +6, +2 and +1 the atoms ended in different forms in HSE06 and r²SCAN, so part of their difference is one of structure. With the passivant: In HSE06's charge +5 and 0 the stack has rebonded well beyond the defect, and an atom over 5 Å away has moved by over 1 Å. Its energy and levels include that rearrangement. With the passivant: In HSE06 the far atoms' potential fits the model of charge +6 poorly, so its correction is less sure."}, {"member": "at a depth of 5.5 Å (O86, which was bonded to four In)", "note": "In HSE06 these two charges are never the lowest together. Bare: In r²SCAN charge +2 lies 1.15 eV lower, by its relaxation alone, once the defect has moved to a site nearby, which isn't counted here. Bare: In r²SCAN charge +1 lies 0.36 eV lower, by its relaxation alone, once the defect has moved to a site nearby, which isn't counted here. Bare: In HSE06 these atoms have left their sites in the clean stack, by up to 3.1 Å: in charge +7 and +6, N251, In5, In28, In44, O61, O69, O83, O90, O128 and O217; in charge +5 and +4, N251, In5, In28, In44, O54, O61, O121 and O128. The energies and levels of such a charge include that rearrangement. Bare: In HSE06's charge +7, +6, +5 and +4 the stack has rebonded well beyond the defect, and an atom over 5 Å away has moved by over 1 Å. Its energy and levels include that rearrangement. Bare: In HSE06 the far atoms' potential fits the model of charge +7, +6, +5 and +4 poorly, so its correction is less sure. With the passivant: In HSE06 these atoms have left their sites in the clean stack, by up to 3.7 Å: in charge +6, N251, In5, In28, In44, In50, O61, O83, O90, O128, O217 and O240; in charge +5, N251, In5, In28, In44, In50, O61, O90, O128 and O217; in charge +4, N251, In5, In28, In44, In50, O54, O61 and O128; in charge +3, N251, In5, In28, In44, O54, O61, O85, O121, O128 and O240. The energies and levels of such a charge include that rearrangement. With the passivant: In charge +4 the atoms ended in different forms in HSE06 and r²SCAN, so part of their difference is one of structure. With the passivant: In HSE06's charge +6, +5, +4 and +3 the stack has rebonded well beyond the defect, and an atom over 5 Å away has moved by over 1 Å. Its energy and levels include that rearrangement. With the passivant: In HSE06 the far atoms' potential fits the model of charge +6, +5 and +4 poorly, so its correction is less sure.", "HISS": 2.71, "TASK": 2.2, "r²SCAN": 1.64}]}, {"quantity": "the level +6/+4 with the passivant, in eV over the valence edge of amorphous In₂O₃", "methods_and_checks": ["Plane-wave PAW DFT, with waves that fade out about a cutoff of 510 eV and end at 561, the one k-point (¼, ¼, ¼) and 0.01 eV of Gaussian smearing. The meta-GGA r²SCAN and the screened hybrid HSE06 each relaxed all the atoms, at a fixed lattice. The learned potential PET-MAD proposed the forms. Each defect is in its lowest held charge, and a group such as OH is whole unless a note says otherwise. A layer's band edges are calculated apart, in the same functional on a k-mesh, and lined up by the potential at its inner atoms. They are the bulk material's, and lack a thin layer's confinement, though a monolayer's are those of the lone sheet. A crystal's have r²SCAN's shift from spin–orbit coupling, which nothing else has, and a glass's lie in the tails of its bands. Against 10 measured activation energies of H₂'s reaction with dangling bonds and of the H's loss, with zero-point terms, HSE06 was 0.35 eV off on average (16% of their size). That missed our marks, but beat predicting no change between like cases. The others' mean misses were: HISS 0.36 eV (17%), r²SCAN 0.39 eV (18%). At the Si and Ge of a channel, its barriers counted from H₂ in the gas were on average 0.33 eV too low (21%), and its energies to free an H atom 0.48 eV too high (18%). Some of the measured barriers count from H₂ dissolved in the oxide, which could move that first error by 0.1 eV (6%) either way. Those are all in Si, SiGe, SiC or SiO₂, and no other material's, passivant's or step's energy was checked. r²SCAN's anharmonic X–H stretches were on average 2.6% from 12 measured ones, some of them on free surfaces. That failed our check, as it did no better between like cases than predicting no change. Against 10 measured levels of dangling bonds at Si and SiC under SiO₂, HSE06 was 0.58 eV off on average (28% of the gap). That failed our check, as it did no better between like cases than predicting no change. On Si its +1/0 levels were on average 0.31 eV too low (28%), and its 0/−1 levels 0.13 eV too high (12%). Against 46 measured levels of main-group defects in bulk crystals, placed in the middle of such stacks' channels, HSE06 gave a value for 43, and was 0.13 eV off on average (7% of the gap). That missed our marks, but beat predicting no change between like cases. Against 24 measured levels of transition metals placed likewise, HSE06 was 0.18 eV off on average (13% of the gap). That passed our check. Against 9 measured levels in insulators, which are less surely assigned, HSE06 gave a value for 7, and was 0.54 eV off on average (8% of the insulator's calculated gap), mostly too low. That missed our marks, but beat predicting no change between like cases. Against 36 measured valence offsets at insulators, HSE06 was 0.73 eV off on average (36% of their size), mostly too low. That missed our marks, but beat predicting no change between like cases. HSE06's isotropic hyperfine couplings were a median of 22% from 9 measured ones. That missed our marks, but beat predicting no change between like cases."], "members": [{"member": "at a depth of 2.3 Å (O130, which was bonded to four In)", "note": "Bare: In HSE06 these atoms have left their sites in the clean stack, by up to 3.5 Å: in charge +7 and +6, N251, O61, O96 and O111; in charge +5 and +4, N251 and In29; in charge +3, +2 and +1, N251; in charge −1, O220. The energies and levels of such a charge include that rearrangement. Bare: In charge +4 and +3 the atoms ended in different forms in HSE06 and r²SCAN, so part of their difference is one of structure. Bare: In HSE06's charge +7 and +6 the stack has rebonded well beyond the defect, and an atom over 5 Å away has moved by over 1 Å. Its energy and levels include that rearrangement. Bare: In HSE06 the far atoms' potential fits the model of charge +7 poorly, so its correction is less sure. With the passivant: In HSE06 these atoms have left their sites in the clean stack, by up to 3.5 Å: in charge +6 and +5, N251, In44, O96 and O111; in charge +4, +3 and +2, N251, In5, O96 and O111; in charge +1, N251 and O220; in charge 0, N251; in charge −1 and −2, In5, In44 and O220. The energies and levels of such a charge include that rearrangement. With the passivant: In charge +6, +2 and +1 the atoms ended in different forms in HSE06 and r²SCAN, so part of their difference is one of structure. With the passivant: In HSE06's charge +5 and 0 the stack has rebonded well beyond the defect, and an atom over 5 Å away has moved by over 1 Å. Its energy and levels include that rearrangement. With the passivant: In HSE06 the far atoms' potential fits the model of charge +6 poorly, so its correction is less sure."}, {"member": "at a depth of 5.5 Å (O86, which was bonded to four In)", "note": "Bare: In r²SCAN charge +2 lies 1.15 eV lower, by its relaxation alone, once the defect has moved to a site nearby, which isn't counted here. Bare: In r²SCAN charge +1 lies 0.36 eV lower, by its relaxation alone, once the defect has moved to a site nearby, which isn't counted here. Bare: In HSE06 these atoms have left their sites in the clean stack, by up to 3.1 Å: in charge +7 and +6, N251, In5, In28, In44, O61, O69, O83, O90, O128 and O217; in charge +5 and +4, N251, In5, In28, In44, O54, O61, O121 and O128. The energies and levels of such a charge include that rearrangement. Bare: In HSE06's charge +7, +6, +5 and +4 the stack has rebonded well beyond the defect, and an atom over 5 Å away has moved by over 1 Å. Its energy and levels include that rearrangement. Bare: In HSE06 the far atoms' potential fits the model of charge +7, +6, +5 and +4 poorly, so its correction is less sure. With the passivant: In HSE06 these atoms have left their sites in the clean stack, by up to 3.7 Å: in charge +6, N251, In5, In28, In44, In50, O61, O83, O90, O128, O217 and O240; in charge +5, N251, In5, In28, In44, In50, O61, O90, O128 and O217; in charge +4, N251, In5, In28, In44, In50, O54, O61 and O128; in charge +3, N251, In5, In28, In44, O54, O61, O85, O121, O128 and O240. The energies and levels of such a charge include that rearrangement. With the passivant: In charge +4 the atoms ended in different forms in HSE06 and r²SCAN, so part of their difference is one of structure. With the passivant: In HSE06's charge +6, +5, +4 and +3 the stack has rebonded well beyond the defect, and an atom over 5 Å away has moved by over 1 Å. Its energy and levels include that rearrangement. With the passivant: In HSE06 the far atoms' potential fits the model of charge +6, +5 and +4 poorly, so its correction is less sure.", "HSE06": 1.38, "TASK": 0.69, "r²SCAN": 0.69}]}, {"quantity": "the level +5/+4 with the passivant, in eV over the valence edge of amorphous In₂O₃", "methods_and_checks": ["Plane-wave PAW DFT, with waves that fade out about a cutoff of 510 eV and end at 561, the one k-point (¼, ¼, ¼) and 0.01 eV of Gaussian smearing. The meta-GGA r²SCAN and the screened hybrid HSE06 each relaxed all the atoms, at a fixed lattice. The learned potential PET-MAD proposed the forms. Each defect is in its lowest held charge, and a group such as OH is whole unless a note says otherwise. A layer's band edges are calculated apart, in the same functional on a k-mesh, and lined up by the potential at its inner atoms. They are the bulk material's, and lack a thin layer's confinement, though a monolayer's are those of the lone sheet. A crystal's have r²SCAN's shift from spin–orbit coupling, which nothing else has, and a glass's lie in the tails of its bands. Against 10 measured activation energies of H₂'s reaction with dangling bonds and of the H's loss, with zero-point terms, HSE06 was 0.35 eV off on average (16% of their size). That missed our marks, but beat predicting no change between like cases. The others' mean misses were: HISS 0.36 eV (17%), r²SCAN 0.39 eV (18%). At the Si and Ge of a channel, its barriers counted from H₂ in the gas were on average 0.33 eV too low (21%), and its energies to free an H atom 0.48 eV too high (18%). Some of the measured barriers count from H₂ dissolved in the oxide, which could move that first error by 0.1 eV (6%) either way. Those are all in Si, SiGe, SiC or SiO₂, and no other material's, passivant's or step's energy was checked. r²SCAN's anharmonic X–H stretches were on average 2.6% from 12 measured ones, some of them on free surfaces. That failed our check, as it did no better between like cases than predicting no change. Against 10 measured levels of dangling bonds at Si and SiC under SiO₂, HSE06 was 0.58 eV off on average (28% of the gap). That failed our check, as it did no better between like cases than predicting no change. On Si its +1/0 levels were on average 0.31 eV too low (28%), and its 0/−1 levels 0.13 eV too high (12%). Against 46 measured levels of main-group defects in bulk crystals, placed in the middle of such stacks' channels, HSE06 gave a value for 43, and was 0.13 eV off on average (7% of the gap). That missed our marks, but beat predicting no change between like cases. Against 24 measured levels of transition metals placed likewise, HSE06 was 0.18 eV off on average (13% of the gap). That passed our check. Against 9 measured levels in insulators, which are less surely assigned, HSE06 gave a value for 7, and was 0.54 eV off on average (8% of the insulator's calculated gap), mostly too low. That missed our marks, but beat predicting no change between like cases. Against 36 measured valence offsets at insulators, HSE06 was 0.73 eV off on average (36% of their size), mostly too low. That missed our marks, but beat predicting no change between like cases. HSE06's isotropic hyperfine couplings were a median of 22% from 9 measured ones. That missed our marks, but beat predicting no change between like cases."], "members": [{"member": "at a depth of 2.3 Å (O130, which was bonded to four In)", "note": "In HSE06 these two charges are never the lowest together. Bare: In HSE06 these atoms have left their sites in the clean stack, by up to 3.5 Å: in charge +7 and +6, N251, O61, O96 and O111; in charge +5 and +4, N251 and In29; in charge +3, +2 and +1, N251; in charge −1, O220. The energies and levels of such a charge include that rearrangement. Bare: In charge +4 and +3 the atoms ended in different forms in HSE06 and r²SCAN, so part of their difference is one of structure. Bare: In HSE06's charge +7 and +6 the stack has rebonded well beyond the defect, and an atom over 5 Å away has moved by over 1 Å. Its energy and levels include that rearrangement. Bare: In HSE06 the far atoms' potential fits the model of charge +7 poorly, so its correction is less sure. With the passivant: In HSE06 these atoms have left their sites in the clean stack, by up to 3.5 Å: in charge +6 and +5, N251, In44, O96 and O111; in charge +4, +3 and +2, N251, In5, O96 and O111; in charge +1, N251 and O220; in charge 0, N251; in charge −1 and −2, In5, In44 and O220. The energies and levels of such a charge include that rearrangement. With the passivant: In charge +6, +2 and +1 the atoms ended in different forms in HSE06 and r²SCAN, so part of their difference is one of structure. With the passivant: In HSE06's charge +5 and 0 the stack has rebonded well beyond the defect, and an atom over 5 Å away has moved by over 1 Å. Its energy and levels include that rearrangement. With the passivant: In HSE06 the far atoms' potential fits the model of charge +6 poorly, so its correction is less sure.", "TASK": -0.9, "r²SCAN": -1.0}, {"member": "at a depth of 5.5 Å (O86, which was bonded to four In)", "note": "In HSE06 these two charges are never the lowest together. Bare: In r²SCAN charge +2 lies 1.15 eV lower, by its relaxation alone, once the defect has moved to a site nearby, which isn't counted here. Bare: In r²SCAN charge +1 lies 0.36 eV lower, by its relaxation alone, once the defect has moved to a site nearby, which isn't counted here. Bare: In HSE06 these atoms have left their sites in the clean stack, by up to 3.1 Å: in charge +7 and +6, N251, In5, In28, In44, O61, O69, O83, O90, O128 and O217; in charge +5 and +4, N251, In5, In28, In44, O54, O61, O121 and O128. The energies and levels of such a charge include that rearrangement. Bare: In HSE06's charge +7, +6, +5 and +4 the stack has rebonded well beyond the defect, and an atom over 5 Å away has moved by over 1 Å. Its energy and levels include that rearrangement. Bare: In HSE06 the far atoms' potential fits the model of charge +7, +6, +5 and +4 poorly, so its correction is less sure. With the passivant: In HSE06 these atoms have left their sites in the clean stack, by up to 3.7 Å: in charge +6, N251, In5, In28, In44, In50, O61, O83, O90, O128, O217 and O240; in charge +5, N251, In5, In28, In44, In50, O61, O90, O128 and O217; in charge +4, N251, In5, In28, In44, In50, O54, O61 and O128; in charge +3, N251, In5, In28, In44, O54, O61, O85, O121, O128 and O240. The energies and levels of such a charge include that rearrangement. With the passivant: In charge +4 the atoms ended in different forms in HSE06 and r²SCAN, so part of their difference is one of structure. With the passivant: In HSE06's charge +6, +5, +4 and +3 the stack has rebonded well beyond the defect, and an atom over 5 Å away has moved by over 1 Å. Its energy and levels include that rearrangement. With the passivant: In HSE06 the far atoms' potential fits the model of charge +6, +5 and +4 poorly, so its correction is less sure.", "HSE06": 0.37, "HISS": 0.99, "TASK": -0.82, "r²SCAN": -0.25}]}]}